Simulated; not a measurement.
{"material": "amorphous Al₄₈Ge₄₀Zr₁₂ oxide", "family": "optical oxide films and glasses", "design": {"base": "Al", "second": "Zr", "second_percent": 12, "third": "Ge", "third_percent": 40, "fourth": null, "fourth_percent": 0}, "nominal_atomic_percent": {"Al": 17.39, "Ge": 14.49, "O": 63.77, "Zr": 4.35}, "method": "One cell of this glass, which learned potentials quenched from the melt and DFT then relaxed. One cell's values scatter about the glass's. Springs kept the hot anions from pairing. So fast a quench leaves more disorder than a real glass has, and the composition may really crystallise or unmix. VASP then calculated the cells in r²SCAN+rVV10 at one k-point, without spin. A learned potential proposes how the ions follow a strain or a field, and directions in which it slides are pinned. That can leave one cell's modulus a fifth too high. The moduli are Voigt's averages, an upper bound. Neighbours are counted within 1.32 times the cation's usual distance to its three nearest anions, and their means are over the cations. The mean bond length averages each kind of bond's median. The formation energy is from the elements' crystals and molecules, with no correction. The electrons' responses are plain r²SCAN's. The spectrum is of independent electrons on a finer mesh, with the empty bands raised by HSE06's shift. Tauc's line is fitted where α is 30,000 to 200,000 per cm, and no gap is given where it ends well below the cells' lowest transitions. The index is at 633 nm, from ε∞ in a finite field, with that spectrum's dispersion.", "check_against_measurements": {"summary": "Against measurements on dense films and bulk glasses of oxides and oxynitrides, this method's mean error, and its root-mean-square error in a change, were: density 1% low and 5% (45 cases); Young's modulus 18% low and 21% (29 cases); index 1% high and 3% (34 cases); dielectric constant κ 3% low and 37% (76 cases); Tauc gap 13% low and 23% (31 cases, and 1 with no value). Over amorphous materials of all sorts, they were 1% high and 2% for 50 bond lengths, and 1% high and 13% for 53 coordination numbers. No formation energy or thermal conductivity was compared.", "properties": {"density": {"bar": "met", "least_change_taken_as_resolved": "12%"}, "Young's modulus": {"bar": "missed, with an error in a change of 21% (23% among films), against a bar of 11% and 64% for predicting no change", "least_change_taken_as_resolved": "26%"}, "refractive index": {"bar": "missed, with an error in a change of 4.1% among films, against a bar of 3.5% and 19% for predicting no change", "least_change_taken_as_resolved": "7%"}, "dielectric constant κ": {"bar": "missed, with an error in a change of 37% (45% among films), against a bar of 15% and 90% for predicting no change", "least_change_taken_as_resolved": "57%"}, "Tauc gap": {"bar": "missed, with an error in a change of 23%, against a bar of 9% and 39% for predicting no change", "least_change_taken_as_resolved": "26%"}, "mean bond length": {"bar": "missed, with an error in a change of 2.7% among films, against a bar of 2% and 22% for predicting no change", "least_change_taken_as_resolved": "4%"}, "mean coordination number": {"bar": "missed, with an error in a change of 13% (15% among films), against a bar of 10% and 69% for predicting no change", "least_change_taken_as_resolved": "17%"}}}, "atoms_in_the_cell": {"Al": 18, "Ge": 15, "O": 65, "Zr": 4}, "density_g_per_cm3": 4.291, "youngs_modulus_gpa": 145.384, "mean_coordination": 5.027, "mean_bond_length_angstrom": 1.878, "formation_energy_ev_per_atom": -2.611, "static_dielectric_constant": 10.952, "refractive_index": 1.827, "tauc_gap_ev": 4.543, "bulk_modulus_gpa": 105.957, "shear_modulus_gpa": 57.179, "electronic_dielectric_constant": 3.264, "hse06_gap_between_levels_at_gamma_ev": 4.332, "failures": [], "structure_from_the_learned_potential": {"cubic_cell_side_angstrom": 10.503, "positions_angstrom": {"Al": [[6.786, 8.631, 4.559], [1.925, 2.617, 4.057], [4.492, 2.453, 2.875], [6.173, 5.001, 1.451], [4.589, 6.113, 3.827], [7.738, 4.946, 9.272], [1.917, 8.247, 0.433], [7.642, 2.713, 2.023], [1.429, 10.251, 5.249], [4.566, 4.392, 9.313], [9.47, 9.65, 4.15], [8.124, 2.14, 7.995], [8.696, 0.387, 1.248], [1.083, 0.025, 2.433], [5.65, 0.154, 2.048], [3.681, 4.289, 6.364], [10.141, 0.328, 7.28], [1.645, 8.5, 8.058]], "Ge": [[7.244, 1.452, 4.89], [9.204, 6.478, 4.019], [9.182, 3.643, 5.034], [6.788, 8.295, 1.331], [1.873, 5.495, 8.382], [3.016, 1.596, 0.257], [3.803, 8.543, 5.654], [1.066, 4.966, 5.257], [4.487, 0.634, 5.129], [7.414, 9.159, 7.684], [4.959, 1.509, 7.778], [1.81, 2.372, 7.666], [9.516, 5.251, 1.093], [4.567, 9.542, 9.549], [9.575, 9.107, 9.767]], "O": [[6.28, 9.134, 2.799], [8.258, 2.49, 6.15], [0.235, 9.509, 8.334], [7.391, 5.538, 7.687], [1.777, 1.631, 9.316], [0.218, 8.376, 0.276], [2.349, 5.6, 6.653], [0.224, 3.616, 4.022], [5.308, 9.207, 0.609], [2.141, 8.788, 6.43], [7.255, 8.102, 6.331], [2.124, 3.457, 5.698], [9.972, 1.867, 8.106], [3.709, 2.119, 4.482], [10.167, 4.47, 6.29], [8.519, 3.337, 9.313], [8.174, 9.146, 0.766], [2.089, 6.736, 1.317], [4.509, 7.471, 6.855], [8.356, 8.271, 8.835], [5.84, 1.625, 5.99], [9.216, 2.175, 1.272], [4.212, 0.77, 9.542], [8.23, 5.137, 4.542], [6.351, 2.186, 8.504], [0.263, 6.628, 4.87], [3.962, 0.374, 6.923], [5.902, 3.366, 2.232], [5.81, 9.505, 8.367], [9.993, 6.35, 2.417], [1.278, 1.016, 3.9], [1.472, 1.258, 1.112], [4.492, 5.525, 2.134], [4.734, 4.908, 5.109], [9.493, 0.35, 10.162], [0.737, 9.046, 3.912], [0.505, 4.279, 0.749], [9.763, 10.392, 2.544], [3.655, 3.276, 0.07], [2.823, 3.201, 2.571], [1.082, 6.974, 8.661], [3.141, 10.019, 4.653], [8.028, 4.437, 1.684], [8.212, 0.231, 7.558], [2.11, 5.412, 3.704], [2.944, 8.763, 9.465], [5.69, 1.084, 3.634], [3.474, 7.49, 4.201], [4.17, 1.092, 1.648], [10.152, 10.137, 5.698], [6.057, 6.947, 4.417], [2.174, 9.195, 1.873], [3.619, 2.829, 7.654], [8.931, 5.922, 10.137], [5.353, 9.484, 5.278], [7.065, 1.033, 1.477], [8.522, 8.081, 3.985], [7.804, 10.318, 4.644], [1.148, 3.881, 8.467], [6.081, 4.782, 10.154], [1.345, 1.017, 6.673], [8.105, 2.548, 3.781], [6.84, 6.646, 1.493], [3.13, 5.462, 9.657], [4.821, 4.881, 7.637]], "Zr": [[1.656, 7.414, 3.236], [6.041, 6.179, 6.451], [10.337, 2.38, 10.124], [2.618, 4.778, 1.35]]}}, "structure_relaxed_by_dft": {"cubic_cell_side_angstrom": 10.486, "positions_angstrom": {"Al": [[6.773, 8.624, 4.545], [1.906, 2.623, 4.054], [4.478, 2.461, 2.874], [6.163, 4.998, 1.445], [4.584, 6.101, 3.813], [7.741, 4.94, 9.251], [1.919, 8.234, 0.442], [7.629, 2.716, 2.016], [1.422, 10.227, 5.24], [4.572, 4.369, 9.284], [9.448, 9.639, 4.134], [8.129, 2.141, 7.986], [8.69, 0.409, 1.238], [1.082, 0.023, 2.433], [5.631, 0.159, 2.042], [3.689, 4.253, 6.353], [10.134, 0.319, 7.267], [1.63, 8.483, 8.04]], "Ge": [[7.217, 1.455, 4.882], [9.174, 6.477, 4.027], [9.158, 3.636, 5.034], [6.781, 8.289, 1.327], [1.869, 5.486, 8.378], [3.009, 1.583, 0.246], [3.798, 8.526, 5.647], [1.06, 4.97, 5.282], [4.467, 0.637, 5.125], [7.419, 9.148, 7.656], [4.96, 1.497, 7.777], [1.785, 2.374, 7.618], [9.505, 5.248, 1.091], [4.563, 9.512, 9.51], [9.551, 9.085, 9.765]], "O": [[6.263, 9.129, 2.793], [8.233, 2.487, 6.146], [0.224, 9.485, 8.325], [7.398, 5.532, 7.668], [1.783, 1.628, 9.289], [0.222, 8.359, 0.291], [2.352, 5.579, 6.643], [0.22, 3.606, 4.032], [5.302, 9.191, 0.595], [2.126, 8.752, 6.41], [7.258, 8.086, 6.302], [2.088, 3.408, 5.75], [9.993, 1.879, 8.067], [3.695, 2.143, 4.488], [10.134, 4.469, 6.3], [8.523, 3.334, 9.299], [8.173, 9.142, 0.769], [2.084, 6.717, 1.321], [4.506, 7.451, 6.855], [8.326, 8.246, 8.828], [5.82, 1.631, 5.992], [9.2, 2.19, 1.269], [4.217, 0.763, 9.527], [8.196, 5.134, 4.551], [6.357, 2.183, 8.506], [0.248, 6.631, 4.879], [3.948, 0.366, 6.919], [5.889, 3.366, 2.226], [5.815, 9.527, 8.332], [9.985, 6.338, 2.427], [1.277, 1.018, 3.897], [1.456, 1.254, 1.105], [4.482, 5.522, 2.122], [4.723, 4.886, 5.085], [9.485, 0.362, 10.135], [0.731, 9.033, 3.894], [0.522, 4.279, 0.756], [9.744, 10.393, 2.539], [3.655, 3.271, 0.058], [2.807, 3.198, 2.561], [1.071, 6.961, 8.651], [3.132, 10.003, 4.637], [8.014, 4.441, 1.684], [8.219, 0.24, 7.553], [2.107, 5.394, 3.755], [2.928, 8.742, 9.442], [5.674, 1.09, 3.634], [3.472, 7.476, 4.185], [4.156, 1.098, 1.648], [10.122, 10.115, 5.685], [6.047, 6.938, 4.402], [2.186, 9.186, 1.875], [3.622, 2.822, 7.656], [8.932, 5.923, 10.113], [5.348, 9.473, 5.274], [7.053, 1.034, 1.48], [8.497, 8.081, 3.955], [7.787, 10.304, 4.638], [1.146, 3.877, 8.478], [6.081, 4.774, 10.131], [1.358, 0.963, 6.673], [8.087, 2.554, 3.776], [6.831, 6.639, 1.492], [3.147, 5.458, 9.636], [4.828, 4.866, 7.612]], "Zr": [[1.646, 7.385, 3.238], [6.04, 6.161, 6.429], [10.349, 2.375, 10.104], [2.619, 4.76, 1.314]]}}, "run_times": ["melt and quench on the learned potential PET-MAD-S 1.6 (with VASP's single points, to correct its pressure), 2 runs (102 atoms): 3,239 to 5,286 s each on 4 vCPUs (AMD EPYC, Intel Xeon).", "r²SCAN+rVV10 relaxation in VASP, 6 runs (97 to 102 atoms): 361 to 1,007 s each on 16 vCPUs (AMD EPYC, Intel Xeon).", "r²SCAN response to a field in VASP, 4 runs (97 to 102 atoms): 845 to 1,691 s each on 16 vCPUs (AMD EPYC, Intel Xeon).", "r²SCAN+rVV10 force constants in VASP, 4 runs (97 to 102 atoms): 669 to 1,061 s each on 16 vCPUs (AMD EPYC, Intel Xeon).", "r²SCAN+rVV10 elastic constants in VASP, 6 runs (97 to 102 atoms): 1,108 to 1,822 s each on 16 vCPUs (AMD EPYC, Intel Xeon).", "HSE06 levels in VASP, 4 runs (97 to 102 atoms): 188 to 318 s each on 16 vCPUs (AMD EPYC).", "r²SCAN optical spectrum in VASP, 4 runs (97 to 102 atoms): 553 to 968 s each on 16 vCPUs (AMD EPYC).", "melt and quench on the learned potential PET-MAD-S 1.6, 4 runs (97 to 102 atoms): 5,227 to 5,535 s each on 4 vCPUs (AMD EPYC)."]}